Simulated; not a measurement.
{"property": "segregation of a dopant, solute or vacancy to a planar fault", "host": "Au", "host_structure": "fcc", "fault": "intrinsic stacking fault on (1 1 1)", "guest": "As on a site of Au", "series": ["Guests on sites of Au at the intrinsic stacking fault on (1 1 1) in fcc Au"], "definition": "A segregation energy is that of the cell with the guest at a site, less that with it at the reference, 13.1 Å from the fault's middle. A negative one means that the fault binds the guest.", "method": "r²SCAN in VASP 6.6.1, with plane waves and PAW, in a fixed periodic cell of 132 sites, in which the faults lie 26 Å apart and the guest 10.1 Å from its images. The learned potential PET-MAD, which knows no charge, relaxed 15 starts, with the guest or its neighbours pushed off each site. r²SCAN relaxed every atom, from each ideal site, with no shake to break a start's symmetry. It took the PAW files Au and As, and our own optimiser moved the atoms. Any Bader charges are critic2's, on VASP's grid, and any moments are within the PAW spheres. The plane waves had a cutoff of 350 eV, with Gaussian smearing of 0.2 eV, and energies are taken to zero width. It was relaxed on 4×4×1 k-points, and its energy is on 6×6×2. Each final structure was run with and without spin, on the coarser mesh, and the lower state kept. PBEsol and RPBE repeated the main sites as single points on r²SCAN's structures, at 350 and 350 eV. The structures were scaled by 0.989 for PBEsol and 1.017 for RPBE, which brings the pure host to that functional's own volume. There is no spin–orbit coupling, and no vibration or temperature. Neighbours are listed out to 3.56 Å, or to 1.22 times the nearest one's distance if that is more. The clean fault's and the perfect crystal's values are from smaller cells, with their own meshes and cutoffs.", "known_errors": "No segregation energy has been checked directly. The changes that they imply in an intrinsic fault's energy missed their check against four measured alloys of Cu and Ag, with 5 to 10% of solute: all fell, as measured, but the median error was 75% (8 mJ/m²), and the three of Cu fell too far. Wider or longer cells, or denser k-meshes, moved the energies of ten substitutional solutes in nonmagnetic elemental metals by 0.005 eV (5%) on average, and at most by 0.02. Larger cells weren't tried in compounds. A search with three times the starts and no symmetry changed one of 13 cases drawn at random, none of them an interstitial, by over 0.01 eV. That was Ni in TiN, by 0.06, which can leave its site in several directions. A metal's expansion is an estimate, corrected by the finer mesh's stress and a guessed stiffness, and can differ by 0.05 Å from its relaxed structure's. Any checks and tests that are quoted were made in another program, our DFT code, on like cells. On six nonmagnetic solutes in metals, the two programs' segregation energies differed on average by 0.005 eV (6%) in r²SCAN, and 0.006 (9%) in PBEsol and RPBE.", "segregation_energy_on_the_site_nearest_the_fault's_middle_eV": {"r2SCAN": -0.074, "PBEsol": -0.089, "RPBE": -0.057}, "agreement": "The methods agree on the sign. They span 0.032, or 44% of their mean size.", "sites": [{"height_ang": -1.2, "segregation_energy_eV": {"r2SCAN": -0.074, "PBEsol": -0.089, "RPBE": -0.057}, "r2SCAN": {"without_the_guest": {"stacking": "hexagonal", "neighbours_ang": "6 Au at 2.918, 3 Au at 2.926, 3 Au at 2.936"}, "neighbours_ang": "3 Au at 2.860, 6 Au at 2.930, 3 Au at 3.015", "move_off_the_site_ang": 0.11, "bader_charge_e": 0.2, "segregation_on_the_coarser_mesh_eV": -0.099}}, {"height_ang": -3.59, "segregation_energy_eV": {"r2SCAN": -0.039, "PBEsol": -0.049, "RPBE": -0.03}, "r2SCAN": {"without_the_guest": {"stacking": "cubic", "neighbours_ang": "9 Au at 2.918, 3 Au at 2.926"}, "neighbours_ang": "3 Au at 2.890, 6 Au at 2.921, 3 Au at 2.977", "move_off_the_site_ang": 0.06, "bader_charge_e": 0.2, "segregation_on_the_coarser_mesh_eV": -0.041}}, {"height_ang": -5.98, "segregation_energy_eV": {"r2SCAN": -0.013}, "r2SCAN": {"without_the_guest": {"stacking": "cubic", "neighbours_ang": "12 Au at 2.918"}, "neighbours_ang": "6 Au at 2.921, 6 Au at 2.928", "move_off_the_site_ang": 0.0, "bader_charge_e": 0.2, "segregation_on_the_coarser_mesh_eV": -0.021}}, {"height_ang": -10.74, "segregation_energy_eV": {"r2SCAN": -0.001}, "r2SCAN": {"without_the_guest": {"stacking": "cubic", "neighbours_ang": "12 Au at 2.918"}, "neighbours_ang": "9 Au at 2.921, 3 Au at 2.925", "move_off_the_site_ang": 0.0, "bader_charge_e": 0.2, "segregation_on_the_coarser_mesh_eV": -0.003}}, {"height_ang": -13.13, "role": "the reference", "stands_at_eV": 0.0, "r2SCAN": {"without_the_guest": {"stacking": "cubic", "neighbours_ang": "12 Au at 2.918"}, "neighbours_ang": "12 Au at 2.922", "move_off_the_site_ang": 0.0, "bader_charge_e": 0.2}}], "change_in_the_fault's_energy_for_each_percent_of_those_sites_mJ_per_m2": {"about": "It's an estimate for dilute guests spread at random, with no segregation. One part sums the energies on the 6 atomic planes of Au nearest the fault, and is uncertain by about 0.7, from the reference alone. The other is from the fault's own stress, as each per cent changes the lattice by +0.034%, taken as alike along all axes.", "r2SCAN": -4.9, "its_parts": {"from_the_sites": -5.5, "from_the_lattice": 0.5}}, "relaxation_volume_at_the_reference_from_the_cell's_pressure_r2SCAN_ang3": 1.8, "clean_fault_r2SCAN": {"energy_mJ_per_m2": 30.9, "expansion_along_the_normal_ang": 0.04, "volume_for_each_site_ang3": 17.6}, "perfect_crystal_r2SCAN": {"space_group": "Fm-3m (225)", "unstrained_cell_to_which_the_indices_refer": {"a_ang": 4.127, "b_ang": 4.127, "c_ang": 4.127, "alpha": 90.0, "beta": 90.0, "gamma": 90.0}, "bulk_modulus_at_fixed_shape_and_sites_GPa": 155}, "structures_r2SCAN": {"about": "The atoms are those nearest the guest, in Å from it, with z along the fault's normal.", "cell_ang": [[8.754, -5.054, 0.0], [0.0, 10.108, 0.0], [0.0, 0.0, 26.255]], "at_a_height_of_-1.2_ang": ["As 0.000 0.000 0.000", "Au 1.471 0.849 2.301", "Au 0.000 -1.698 2.301", "Au -1.471 0.849 2.301", "Au 1.469 2.533 -0.115", "Au 2.928 0.006 -0.115", "Au -1.459 -2.539 -0.115", "Au 1.459 -2.539 -0.115", "Au -2.928 0.006 -0.115", "Au -1.469 2.533 -0.115", "Au 1.456 0.841 -2.503", "Au 0.000 -1.682 -2.503", "Au -1.456 0.841 -2.503", "Au -2.913 -1.682 2.293", "Au 2.913 -1.682 2.293", "Au 0.000 3.364 2.293", "Au -2.906 -1.678 -2.505", "Au 2.906 -1.678 -2.505", "Au 0.000 3.356 -2.505", "Au 0.000 0.000 4.688", "Au 1.456 -4.225 2.298", "Au -2.931 3.374 2.298", "Au -4.370 -2.523 -0.116", "Au 0.000 5.047 -0.116", "Au 4.370 -2.523 -0.116", "Au 1.454 -4.220 -2.515", "Au -2.927 3.369 -2.515", "Au -1.456 -0.841 -4.894", "Au 0.000 1.681 -4.894", "Au 1.456 -0.841 -4.894"], "at_the_reference": ["As 0.000 0.000 0.000", "Au 1.460 2.529 0.000", "Au 2.920 0.000 0.000", "Au -1.460 -2.529 0.000", "Au 1.460 -2.529 0.000", "Au -2.920 0.000 0.000", "Au -1.460 2.529 0.000", "Au 1.460 0.843 -2.389", "Au -1.460 -0.843 2.389", "Au 1.460 -0.843 2.389", "Au 0.000 -1.686 -2.389", "Au 0.000 1.686 2.389", "Au -1.460 0.843 -2.389", "Au 2.918 1.685 2.387", "Au -2.918 -1.685 -2.387", "Au 0.000 -3.370 2.387", "Au 2.918 -1.685 -2.387", "Au -2.918 1.685 2.387", "Au 0.000 3.370 -2.387", "Au -4.377 -2.527 0.000", "Au 0.000 5.054 0.000", "Au -4.377 2.527 0.000", "Au 2.920 -3.370 2.387", "Au 1.459 -4.213 -2.387", "Au -1.459 4.213 2.387", "Au -2.920 3.370 -2.387", "Au 1.459 0.842 4.773", "Au -1.459 -0.842 -4.773", "Au 0.000 -1.685 4.773", "Au 1.459 -0.842 -4.773"]}, "run_times": ["r²SCAN relaxation of the perfect crystal, in VASP (1 atoms): 424 s on 16 vCPUs (AMD EPYC).", "r²SCAN relaxation of a fault, with single points of it and of the perfect crystal, in VASP (11 atoms): 1,993 s on 32 vCPUs (AMD EPYC).", "a search of a guest's sites and forms on the learned potential PET-MAD (132 atoms): 36 s on 16 vCPUs (Intel Xeon).", "r²SCAN runs of the wide cell without a guest, in VASP, 2 runs (132 atoms): 4,414 to 7,513 s each on 32 vCPUs (AMD EPYC).", "r²SCAN relaxation and single point of a guest at one site, in VASP, 5 runs (132 atoms): 3,379 to 13,591 s each on 32 vCPUs (AMD EPYC).", "PBEsol search for the perfect crystal's volume, in VASP (1 atoms): 59 s on 16 vCPUs (Intel Xeon).", "PBEsol single points on r²SCAN's structures, in VASP, 3 runs (132 atoms): 1,681 to 3,996 s each on 32 vCPUs (AMD EPYC, Intel Xeon).", "RPBE search for the perfect crystal's volume, in VASP (1 atoms): 77 s on 16 vCPUs (Intel Xeon).", "RPBE single points on r²SCAN's structures, in VASP, 3 runs (132 atoms): 3,601 to 6,292 s each on 32 vCPUs (AMD EPYC, Intel Xeon)."]}